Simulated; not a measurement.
{"formula": "Cd4Be3Si3O12S", "space_group": "P-43n", "property": "band gap", "method": {"name": "HSE06, without phonons or spin–orbit coupling, but for the values that name the coupling", "program": "dft", "known_error": "In our tests on crystals other than halides to which it gave 4 to 6 eV, HSE06 missed 14 measured band gaps by 0.4 eV on average, nearly always too narrow, and 28 edges of absorption by as much, either way."}, "values": {"band_gap_eV": 4.66, "gap_type": "indirect", "valence_top_at": "M", "conduction_bottom_at": "Γ", "least_direct_gap_eV": 4.69, "least_direct_gap_at": "Γ", "band_gap_with_spin_orbit_eV": 4.66}, "structure": {"cell": {"a": 8.466}, "sites": [["Cd", "8e", 0.171, 0.171, 0.171], ["Be", "6c", 0.25, 0.5, 0], ["Si", "6d", 0.25, 0, 0.5], ["O", "24i", 0.0713, 0.356, 0.6441], ["S", "2a", 0, 0, 0]], "relaxed_in": "r²SCAN", "starting_structure": "a calculated one from the Materials Project"}, "ground_state": {"method": "r²SCAN", "program": "dft", "energy_above_hull_meV_per_atom": 0, "band_gap_eV": 3.57, "magnetic_order": "none"}, "notes_on_the_results": {"notes": ["Spin–orbit coupling doesn't change the gap in r²SCAN on this structure, and so is taken not to change HSE06's."]}, "run_times": {"this_property": ["HSE06 single point with band energies (46 atoms, 3×3×3 k-mesh, bands at 3 k-points): 46 s on 32 vCPUs (AMD EPYC).", "r²SCAN+SOC single point with band energies (46 atoms, 3×3×3 k-mesh, with a search for the band edges over many further k-points): 2.4 min on 16 vCPUs (AMD EPYC).", "Together these used 63 vCPU-minutes.", "Of these, the runs added for a study of the band edges with spin–orbit coupling (methods run: r²SCAN+SOC) used 39 vCPU-minutes.", "A calculation may also rest on runs that weren't added for it."]}}